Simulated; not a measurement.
{"formula": "TeSe2", "space_group": "R-3m", "property": "electronic permittivity and Born charges", "method": {"name": "HSE06 perturbation theory, with the ions held, on the structure from r²SCAN+rVV10", "program": "dft", "known_error": "In our tests of HSE06 on 19 crystals without moments, the electronic permittivity was typically 2% from the measured one, and at worst 35% too low."}, "notes": ["The structure's stability wasn't tested in HSE06.", "The remaining notes are on the crystal's structure and ground state.", "The ground state's two gaps alone don't show whether spin–orbit coupling has inverted the bands.", "With spin–orbit coupling a gap in r²SCAN+rVV10 is usually too narrow, unless the bands are inverted, so it needn't be nearer the real one than the gap without."], "caution": "Some of these results are doubtful; see the notes after them.", "structure": {"cell": {"a": 3.937, "c": 37.108}, "sites": [["Te", "3a", 0, 0, 0], ["Te", "3b", 0, 0, 0.5], ["Se", "6c", 0, 0, 0.1217], ["Se", "6c", 0, 0, 0.2884]], "relaxed_in": "r²SCAN+rVV10", "starting_structure": "a calculated one from the Alexandria database"}, "values": {"electronic_permittivity": null, "refractive_index": null, "principal_refractive_indices": null, "birefringence": null, "reflectance_below_the_gap": null, "electronic_polarisability_Å3_per_formula_unit": null, "electronic_permittivity_tensor": null, "born_charges_e": null}, "ground_state": {"method": "r²SCAN+rVV10", "program": "dft", "energy_above_hull_meV_per_atom": 14, "magnetic_order": "none"}, "notes_on_the_results": {"notes": ["The numbers that follow are only as calculated, and are too unsure to count as results. The response to a field didn't converge with the k-points of our usual mesh, and no finer one was run.", "Electronic permittivity ε∞, with the ions held: 23.80 in the plane of a and b and 9.31 along c, with a mean of 18.97. Well below the gap and above the vibrations, the mean gives a refractive index of 4.356, and the birefringence is 1.827, with the lower index for a field along c.", "Born charges in e, as means over directions: Te1 +7.48 (principal values +1.17, +10.63 and +10.63), Te2 +7.71 (principal values +1.11, +11.01 and +11.01), Se1 −3.78 (principal values −5.41, −5.41 and −0.53), Se2 −3.81 (principal values −5.41, −5.41 and −0.61).", "Where the gap without exact exchange is narrow or closed, as it is here, HSE06's electronic permittivity can be far off.", "Spin–orbit coupling more than halves the gap in r²SCAN+rVV10, so these values, which leave it out, may be far off.", "The remaining notes are on the crystal's structure and ground state.", "The crystal's relaxation began in space group C2/m with 6 atoms in the primitive cell, and ended within 0.03 Å of the higher symmetry of space group R-3m.", "The crystal lies 14 meV per atom above another structure of this formula, one from the Materials Project in space group C2, whose strongest bonds, judged by their lengths, form chains.", "In r²SCAN+rVV10, a gap as narrow as this crystal's is often half the real one, or less."]}, "run_times": {"this_property": ["HSE06 single point (6 atoms, 60 k-points): 17 s on 16 vCPUs (AMD EPYC).", "HSE06 DFPT permittivity and Born charges with their ground state (6 atoms, 60 k-points): 17 min on 16 vCPUs (AMD EPYC).", "Together these used 4.6 vCPU-hours."]}}